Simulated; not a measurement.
{"formula": "Ag2CrF7", "space_group": "C2/c", "property": "electric field gradients and quadrupole couplings", "method": {"name": "r²SCAN+U (U = 1 eV on Cr)", "program": "dft", "known_error": "In our tests on 74 crystals, none a known magnet or with a U, 83 quadrupole couplings lay typically 10% from the measured ones, but small ones can be far off, and in four salts with nearly degenerate d orbitals Fe's Mössbauer splittings were mostly 1.6 to 3 times too large."}, "notes": ["The gradients are for atoms at rest. Vzz is the tensor's principal value of largest size. A coupling is the size of eQVzz/h, for the isotope's tabulated quadrupole moment Q (Stone, IAEA, INDC(NDS)-0833, 2021). A site's number counts its element's sites in the structure's order.", "The gradients are those of the magnetic state, whose order, uneven filling of the orbitals or slight distortion can give a site a gradient or an asymmetry that the structure's symmetry forbids. Where it makes a site's atoms differ, the largest is given. An NQR line leaves out the hyperfine field of that order, which would split it.", "The remaining notes are on the crystal's structure and ground state.", "r²SCAN+U can choose the wrong magnetic order, or give one to a crystal that really has none."], "caution": "The crystal's structure or ground state is in some doubt; see the notes after the results.", "values": {"sites": {"Ag": {"Vzz_1e21_V_per_m2": 7.24, "asymmetry": 0.17}, "Cr": {"Vzz_1e21_V_per_m2": 5.96, "asymmetry": 0.67, "Vzz_axis": "along b", "isotope": "53Cr", "quadrupole_coupling_size_MHz": 21.6, "highest_NQR_line_MHz": 11.6}, "F1": {"Vzz_1e21_V_per_m2": -13.3, "asymmetry": 0.51}, "F2": {"Vzz_1e21_V_per_m2": 12.2, "asymmetry": 0.48}, "F3": {"Vzz_1e21_V_per_m2": 17.0, "asymmetry": 0.19}, "F4": {"Vzz_1e21_V_per_m2": 12.3, "asymmetry": 0.37}}}, "structure": {"cell": {"a": 11.504, "b": 6.344, "c": 8.237, "beta": 124.75}, "sites": [["Ag", "8f", 0.1951, 0.0732, 0.2901], ["Cr", "4e", 0, 0.639, 0.25], ["F", "4e", 0, 0.9683, 0.25], ["F", "8f", 0.1123, 0.2834, 0.6576], ["F", "8f", 0.1233, 0.4062, 0.3295], ["F", "8f", 0.1404, 0.2986, 0.0132]], "relaxed_in": "r²SCAN+U (U = 1 eV on Cr)", "starting_structure": "a calculated one from the Alexandria database"}, "ground_state": {"method": "r²SCAN+U", "program": "dft", "energy_above_hull_meV_per_atom": 100, "magnetic_order": "ferrimagnetic"}, "notes_on_the_results": {"notes": ["By Löwdin's projections, Cr's d orbitals hold 3.92 electrons, and dxy + dx²−y² − (dxz + dyz)/2 − dz² is +0.13, with z along the axis of Vzz. These counts move charge from anions to cations, so they compare only between sites with like neighbours, and to about 0.03 electron. A positive imbalance makes Vzz more positive, but uneven p orbitals, which aren't counted, often outweigh it.", "The remaining notes are on the crystal's structure and ground state.", "Started from a learned potential's guess instead, DFT relaxes the crystal into another form, with space group P-1 and 13.95 Å³ per atom, which is 62 meV per atom lower, and which the energy above the hull doesn't count.", "The electrons with a U may settle in several states, and this is the lowest that a search found in this cell.", "The crystal has moments on Ag, which has no U, and in our tests on such compounds so narrow a gap in r²SCAN+U was typically a seventh of HSE06's."]}, "run_times": {"this_property": ["r²SCAN+U single point with electric field gradients (20 atoms, 180 k-points, spin-polarised): 35 s on 16 vCPUs (AMD EPYC).", "r²SCAN+U single point (20 atoms, 180 k-points, spin-polarised): 47 s on 16 vCPUs (AMD EPYC).", "Together these used 22 vCPU-minutes."]}}